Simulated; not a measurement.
{"formula": "Zr6ZnC4", "space_group": "Cmcm", "property": "orbital make-up of the electronic states", "method": {"name": "r²SCAN, with Löwdin's projections of the states", "program": "our DFT code", "known_error": "In our tests on 61 crystals, our DFT code and VASP agreed within 0.05 eV on a centre and 1 point on a share nine times in ten, but another choice of orbitals often changes a share by 10 to 60% of itself, and typically moves a centre by 0.1 eV, or by 0.3 for an early metal's d and 0.7 for a metal's p."}, "notes": ["Our DFT code projects the states on free atoms' orbitals, made orthogonal by Löwdin's method, and our own script averages over energy, so counts and shares are approximate.", "A shell's centre is the mean energy of the middle 80% of its filled states, over all its element's atoms, and its marks are the means around their 10% and 90% points. Its count includes its share of the bonds, so a formally empty shell has one too.", "In our tests against measurement (in arXiv:1505.05245 and arXiv:2007.11150), r²SCAN put the d states of Zn and Cd 1.6 to 3.2 eV too high.", "Energies are from the Fermi level, and states are counted down to −17 eV. A shell may have gaps between its marks, so its centre is a mean and needn't be a level. Weight in a distant band can pull a mark far out, and the centre too.", "Densities of states are of both spins, and are converged to about 5%, except beside narrow peaks and in dips. Those at the Fermi level are averaged over about 0.1 eV, so beside a steep edge they take in its tail.", "The rest of the states lies in shells that aren't named, such as most elements' outer s, or in no orbital, as between the atoms. Most metals' empty p shells aren't projected on, so their neighbours' counts and shares take in part of that weight."], "values": {"filled_shells": {"Zr 4d": {"electrons_per_atom": 2.9, "centre_eV": null, "lower_mark_eV": null, "upper_mark_eV": -0.5}, "Zn 3d": {"electrons_per_atom": 9.9, "centre_eV": -7.16, "lower_mark_eV": -7.3, "upper_mark_eV": -7.1}, "C 2p": {"electrons_per_atom": 3.3, "centre_eV": -2.78, "lower_mark_eV": -4.2, "upper_mark_eV": -1.7}}, "states_at_the_fermi_level_per_eV_per_atom": 0.39, "mean_states_per_eV_per_atom_in_ranges_from_the_fermi_level": {"−1.5 to 0 eV": 0.49, "−0.3 to 0 eV": 0.39, "0 to 0.3 eV": 0.36, "0 to 1.5 eV": 0.34}, "shares_at_the_fermi_level_percent": {"Zr 4d": 78, "C 2p": 9, "Zn 3d": 1, "the rest": 12}, "states_at_the_fermi_level_per_eV_per_atom_of_its_element": {"Zr 4d": 0.56, "Zn 3d": 0.029, "C 2p": 0.1}}, "structure": {"cell": {"a": 3.383, "b": 11.201, "c": 17.651}, "sites": [["Zr", "4a", 0, 0, 0], ["Zr", "4c", 0, 0.152, 0.25], ["Zr", "8f", 0, 0.2749, 0.5778], ["Zr", "8f", 0, 0.4626, 0.1507], ["Zn", "4c", 0, 0.8412, 0.25], ["C", "8f", 0, 0.0892, 0.1226], ["C", "8f", 0, 0.3613, 0.04]], "relaxed_in": "r²SCAN", "starting_structure": "a calculated one from the Alexandria database"}, "ground_state": {"method": "r²SCAN", "program": "our DFT code", "energy_above_hull_meV_per_atom": 9, "magnetic_order": "none"}, "notes_on_the_results": {"notes": ["Part of Zr 4d lies far down, among the s bands, which pull its lower mark down to −7.4 eV, and can pull its centre too, which comes out at −2.44 eV, so neither is given as a value.", "Within 1.5 eV of the Fermi level the density of states, per eV and atom and averaged over about 0.1 eV, is highest (0.66) at −0.90 eV. It stays above half of that from −1.43 to +0.28 eV. Within 1.5 eV of the Fermi level it is lowest (0.24) at the lower end of that range."]}, "run_times": {"this_property": ["Our DFT code, r²SCAN single point with density of states (22 atoms, 363 k-points, 1,600-point k-mesh for the density of states): 1.7 min on 16 vCPUs (AMD EPYC)."]}}